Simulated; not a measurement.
{"formula": "MgAl2Te4", "space_group": "I-4", "property": "band gap", "method": {"name": "HSE06, without phonons or spin–orbit coupling, but for the values that name the coupling", "program": "dft", "known_error": "In our tests on 150 semiconductors to which it gave 1 to 4 eV, HSE06 missed the measured gap by 0.3 eV on average, and was up to about 1 eV too narrow in ionic ones."}, "notes": ["HSE06's band edges were sought on its k-mesh, at points where the ground state's bands lie at or near their edges, and where its own levels pointed to a narrower gap. So a place that symmetry doesn't fix is usually taken from those bands, and is only rough.", "The change that spin–orbit coupling makes to the gap is from HSE06 made self-consistent with it.", "In our tests on 16 gaps under 4 eV, HSE06 with the coupling was 0.2 eV narrower than measured on average, and it can be 1 eV narrower in an ionic crystal.", "Coordinates of k are in the reciprocal axes of the conventional cell."], "caution": "The crystal's structure or ground state is in some doubt; see the notes after the results.", "values": {"band_gap_eV": 2.93, "gap_type": "indirect", "valence_top_at": "near k = (0.04, 0.02, 0.01)", "conduction_bottom_at": "zone-boundary point k = (0, 0, 1)", "least_direct_gap_eV": 2.98, "least_direct_gap_at": "Γ", "band_gap_with_spin_orbit_eV": 2.65, "least_direct_gap_with_spin_orbit_eV": 2.7}, "structure": {"cell": {"a": 6.194, "c": 11.756}, "sites": [["Mg", "2a", 0, 0, 0], ["Al", "2b", 0, 0, 0.5], ["Al", "2c", 0, 0.5, 0.25], ["Te", "8g", 0.23, 0.2462, 0.6359]], "relaxed_in": "r²SCAN+rVV10", "starting_structure": "a calculated one, made by putting other elements into a structure from the Materials Project or the Crystallography Open Database and relaxing it with the learned potential PET-OMat"}, "ground_state": {"method": "r²SCAN+rVV10", "program": "dft", "energy_above_hull_meV_per_atom": 0, "band_gap_eV": 2.58, "band_gap_with_spin_orbit_eV": 2.32, "magnetic_order": "none"}, "notes_on_the_results": {"notes": ["The remaining notes are on the crystal's structure and ground state.", "Learned potentials relaxed some other structures of this formula and put them higher, and DFT didn't calculate them, so one may still be lower."]}, "run_times": {"this_property": ["HSE06 single point with band energies, 2 runs (7 atoms, bands at 3 k-points): 9 s (16 k-points) and 46 s (4×4×4 k-mesh) on 16 vCPUs.", "HSE06+SOC single point with band energies (7 atoms, 16 k-points, bands at 3 k-points): 2.7 min on 16 vCPUs (Intel Xeon).", "Together these used 58 vCPU-minutes."]}}